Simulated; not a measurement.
{"property": "capture of carriers at a defect's level", "host": "β-Si₃N₄", "formula": "Si3N4", "space_group": "P6_3/m", "defect": "C on a site of N next to a vacancy of N", "symbol": "C_N–v_N", "level": "(-2/-3)", "lies_on": "site 2 of N's 2 kinds (3 Si at a mean 1.74 Å in the crystal) and site 2 of N's 2 kinds (3 Si at a mean 1.74 Å in the crystal)", "series": ["Capture at the levels of C_N–v_N in β-Si₃N₄", "Capture at the (-2/-3) level of C_N in β-Si₃N₄, alone and with a neighbouring defect", "Capture at the (-2/-3) level of v_N in β-Si₃N₄, alone and with a neighbouring defect"], "method": "Every value is calculated by DFT, and not measured, in our plane-wave PAW DFT code. Each is under its method's name: the screened hybrid HSE06; DD-r²SCAN, which is r²SCAN with a share of 1/ε∞ = 0.248 of unscreened exact exchange; the middle-range hybrid HISS; or plain r²SCAN, whose gap is too narrow. The cell has 168 sites, on r²SCAN's lattice, with one mean-value k-point and smooth cutoffs centred on 480 eV (HSE06 and HISS) and 510 eV (DD-r²SCAN and r²SCAN). Each charge's start came from a search of many sites, shapes and spins in r²SCAN and HSE06, on an earlier build. HSE06 relaxed those starts. To find two states that a downhill path joins, one charge's structure is then given the other charge and relaxed. Each method relaxed both states at those spins, and followed each along the line through the minima, with closed shells kept unpolarised. Lower electronic states were searched for at both minima's structures, and not at the other points. The points take a looser SCF tolerance than the default, which moved a test's energy by under 0.2 meV. Where the carrier leaves its orbital on the defect, the difference of the two curves is extended as a straight line. Levels have Kumagai and Oba's correction (Phys. Rev. B 89, 195205), and count from that method's own band edges. The ions beyond the cell are added, as a second vibration that a point charge displaces, to the relaxation energies, Huang–Rhys factors, light, barriers and cross-sections. Cross-sections follow Alkauskas, Yan and Van de Walle (Phys. Rev. B 90, 075202), on each method's anharmonic curves. All take HSE06's electron–phonon coupling with the bands within 26 meV of the edge, uncorrected for the cell's charge, and a point charge's Sommerfeld factor at HSE06's harmonic mean mass. That analysis is by our own code. There is no spin–orbit coupling, dispersion term, vibrational entropy or narrowing of the gap by vibrations.", "lab_check": {"result": "This kind missed most of the marks that were set before it was compared with measurements. Only its levels passed. The figures are HSE06's, mostly for Si, Ge and GaN, and no gate oxide or silicon nitride was checked.", "levels": "Passed in HSE06 and DD-r²SCAN, and missed in the other two. 55 of 57 were found, and missed by 0.13 eV on average (10% of the gap), and by up to 0.67. DD-r²SCAN's missed by 0.13, HISS's by 0.18 and r²SCAN's by 0.28. Differences within a host missed by 0.14 eV, which is 90% of their mean size, though those over 0.2 eV had the right sign in 93% of pairs. The only three in oxides (Ga₂O₃ and ZnO) were all about 0.4 eV too shallow (34 to 71% of their depth). HSE06's gaps of GaN and AlN are 8% too narrow, and the other hybrids' 5 to 16% too wide. Oxides' gaps may be further off.", "relaxation_energies": "Missed. 20 were too large by 0.17 eV on average (53% of the measured mean), as an offset and not a factor, and the other hybrids' were larger still. In GaN about 0.07 eV of that comes from how the measured ones are defined. Changes within a host were good to 28%, and those over 0.1 eV had the right sign in 96% of pairs. Ten phonon energies were 37% too low, largely as they leave out the ions beyond the cell.", "light": "Missed. All 16 energies were too low, by 0.45 eV on average (17%; DD-r²SCAN's missed by 12% and HISS's by 11%) and by up to 1.3 in ZnO, though changes over 0.2 eV within a host all had the right sign. Ten widths in GaN were within 11% on average, but their order was unreliable.", "cross_sections": "Missed badly. 30 of 44 got a value. The 16 that release under three times their relaxation energy were off by a median factor of 10, and by up to 10⁵. The other 14 were off by a median factor of about 6,000, and by up to 10¹⁰ or more, nearly all too low, as were all 7 at attractive centres.", "barriers": "Missed. The cross-sections' own had a value for only 11, which missed by 0.02 eV on average, or as much as their size. Of the 16 classical barriers on the curves, 8 were under 0.1 eV, and the rest were 0.12 to 2.3 eV. So a high barrier or a small cross-section here doesn't show that the real capture is slow."}, "known_error": "A random sample, of 69 levels of 25 defects, was repeated in HSE06 in a cell about twice as large, at one k-point. In gaps over 2 eV the levels moved by 0.3% of the gap on average, the relaxation energies by 1.5% of their mean and the barriers by 5% of theirs. In narrower gaps those were 1.3%, 7% and 27%, the last mostly in a few cases. Cross-sections typically moved under twofold, but at worst by over 10⁵ (in Ge). By the later, fuller set of those repeats, about one in nine distances between the minima, and one in seven Huang–Rhys factors, moved by 10% or more. Searching 26 crossings in all coordinates changed their barriers by about 20% of their mean, and lowered 5 by over 0.1 eV. In a small cell, VASP's HSE06 repeated 172 sums of the two relaxation energies to 0.3% of their mean in the wider gaps, and to 0.5% in the narrower. In one more it ended in another electronic state, and was 55% higher. A barrier that rests on an extended curve is rough. Searching 61 defects again, with three times the random moves, found a lower state at 7 of their 183 stable charges (4%).", "definitions": "Q is the mass-weighted distance along the straight line from the higher charge's minimum (x = 0) to the lower's (x = 1). A charge's relaxation energy is its energy at the other's structure above its own minimum. Its phonon energy is from the cell's curvature along Q about that minimum, and its Huang–Rhys factor counts the phonons in its relaxation. A barrier on the curves is the least classical energy at which the two states meet, with the carrier at its band's edge. Tunnelling or a crossing off the line can make a real activation energy far lower, and a repulsive centre's field adds to it. Marcus's is (released − λ)²/4λ, for the mean relaxation energy λ, where the two are within twofold. A capture is inverted if it releases more than the final charge's relaxation energy. Light's energies are vertical ones, between the level and that band's edge. They're given where they lie in the gap and both charges keep the carrier on the defect, and don't show that it glows. A width is at half height, for a Gaussian. It takes one vibration along the line for all those in the cell, and so is narrower than they would give wherever soft and stiff ones both take part. A cross-section is for direct capture by many phonons alone, into one final structure, and is the coefficient over √(3kT/m), with the density-of-states mass. It leaves out capture through excited or hydrogen-like states, other vibrations, Auger capture and light, so a real one can be far larger. The carrier is taken to be in its band, though many oxides trap holes by themselves. A host's atom between the sites, with an empty site beside it, has sometimes just swung aside by about 1 Å, with its bonds whole. A small v is a vacancy.", "band_gap_eV": {"HSE06": 5.77, "DD-r²SCAN": 6.95, "HISS": 6.62, "r²SCAN": 4.99}, "level_above_valence_band_eV": {"HSE06": 5.6, "DD-r²SCAN": 6.17, "HISS": 6.25, "r²SCAN": 4.87}, "distance_between_the_minima_u½Å": {"HSE06": 1.43, "DD-r²SCAN": 1.47, "HISS": 1.46, "r²SCAN": 1.43}, "longest_move_of_an_atom_Å": {"HSE06": 0.16, "DD-r²SCAN": 0.17, "HISS": 0.17, "r²SCAN": 0.16}, "part_of_each_relaxation_energy_from_ions_beyond_the_cell_eV": 0.21, "states": [{"charge": -2, "net_spin_μB": 0, "structure_in_HSE06": "One C lies on a 3-fold site of N, with 3 Si at 1.76 to 1.80 Å. A 3-fold site of N is empty, 2.66 Å from the C. Of the host's other atoms, these have drawn together: Si–Si from 3.05 to 2.45 Å.", "relaxation_energy_eV": {"HSE06": 0.9, "DD-r²SCAN": 0.97, "HISS": 0.99, "r²SCAN": 0.88}, "phonon_energy_meV": {"HSE06": 54, "DD-r²SCAN": 55, "HISS": 56, "r²SCAN": 54}, "Huang_Rhys_factor": {"HSE06": 15.0, "DD-r²SCAN": 15.0, "HISS": 15.0, "r²SCAN": 14.0}}, {"charge": -3, "net_spin_μB": 1, "structure_in_HSE06": "One C lies on a 3-fold site of N, with 3 Si at 1.75 to 1.81 Å. A 3-fold site of N is empty, 2.69 Å from the C. Of the host's other atoms, these have drawn together: Si–Si from 3.05 to 2.45 Å and Si–Si from 3.05 to 2.37 Å.", "relaxation_energy_eV": {"HSE06": 0.79, "DD-r²SCAN": 0.87, "HISS": 0.87, "r²SCAN": 0.77}, "phonon_energy_meV": {"HSE06": 50, "DD-r²SCAN": 51, "HISS": 52, "r²SCAN": 50}, "Huang_Rhys_factor": {"HSE06": 13.0, "DD-r²SCAN": 15.0, "HISS": 14.0, "r²SCAN": 13.0}}], "electron_capture": {"reaction": "C_N–v_N(-2) + e⁻ → C_N–v_N(-3)", "centre": "repulsive", "energy_released_eV": {"HSE06": 0.17, "DD-r²SCAN": 0.78, "HISS": 0.37, "r²SCAN": 0.11}, "barrier_on_the_curves_eV": {"DD-r²SCAN": 0.0, "HISS": 0.08}, "Marcus's_barrier_eV": {"HSE06": 0.13, "DD-r²SCAN": 0.01, "HISS": 0.08, "r²SCAN": 0.15}, "absorbed_light_that_frees_the_carrier_eV": {"HSE06": 1.07, "DD-r²SCAN": 1.76, "HISS": 1.36, "r²SCAN": 1.0}, "doubts_on_the_cross_section": "With the coupling at C_N–v_N(-2) instead, HSE06 gives 4.5e-22 cm². A point charge overstates the repulsion of so heavy or weakly screened a carrier.", "direct_multiphonon_cross_section_at_300_K_cm²": {"HSE06": 2.7e-24, "DD-r²SCAN": 2.8e-22, "HISS": 2.1e-23, "r²SCAN": 1.2e-24}, "its_range_among_the_hybrids_in_decades": 2.0, "in_HSE06": {"coupling_eV_per_u½Å": 0.0026, "coupling_taken_at": "C_N–v_N(-3)", "Sommerfeld_factor_at_300_K": 1.1e-05, "coefficient_at_300_K_cm³_per_s": 3.8e-17, "cross_section_cm²": {"150 K": "under 1e-24", "450 K": 2.9e-23}, "its_activation_energy_near_300_K_eV": 0.16}}, "hole_capture": {"reaction": "C_N–v_N(-3) + h⁺ → C_N–v_N(-2)", "centre": "attractive", "energy_released_eV": {"HSE06": 5.6, "DD-r²SCAN": 6.17, "HISS": 6.25, "r²SCAN": 4.87}, "barrier_on_the_curves_eV": {"HSE06": "over 2.5", "DD-r²SCAN": "over 2.5", "HISS": "over 2.5", "r²SCAN": "over 2.5"}, "Marcus's_barrier_eV": {"HSE06": "over 2.5", "DD-r²SCAN": "over 2.5", "HISS": "over 2.5", "r²SCAN": "over 2.5"}, "emitted_light_eV": {"HSE06": 4.69, "DD-r²SCAN": 5.19, "HISS": 5.27, "r²SCAN": 3.99}, "its_width_at_0_K_eV": {"HSE06": 0.6, "DD-r²SCAN": 0.62, "HISS": 0.63, "r²SCAN": 0.59}, "doubts_on_the_cross_section": "In HSE06 the capture releases over three times its relaxation energy, where one vibration gives far too little, and other routes usually take over. An attractive centre often captures much faster through its hydrogen-like states.", "direct_multiphonon_cross_section_at_300_K_cm²": {"HSE06": "under 1e-24", "DD-r²SCAN": "under 1e-24", "HISS": "under 1e-24", "r²SCAN": "under 1e-24"}, "in_HSE06": {"coupling_eV_per_u½Å": 0.015, "coupling_taken_at": "C_N–v_N(-2)", "Sommerfeld_factor_at_300_K": 62.0}}, "agreement_between_methods": {"the_level_lies": {"in the gap's upper half": "HSE06, DD-r²SCAN, HISS and r²SCAN"}, "the_lower_barrier_on_the_curves_is": {"the electron's": "HSE06, DD-r²SCAN, HISS and r²SCAN"}, "the_electron's_capture_is": {"not inverted": "HSE06, DD-r²SCAN, HISS and r²SCAN"}, "the_hole's_capture_is": {"inverted": "HSE06, DD-r²SCAN, HISS and r²SCAN"}, "range_of_λ_among_the_hybrids_as_percent_of_its_mean": 9}, "atoms_in_HSE06": {"orbital_that_takes_the_carrier": "By Löwdin's projections at x = 0.5 and one k-point, which can make like atoms differ, it has 40% on Si1 (mostly p), 10% on Si3 (mostly p), 8% on Si2 (mostly p) and 5% on N3 (mostly p), and 5% on the half of the atoms that is furthest from the defect.", "bonds_and_near_distances_that_change_most_Å_from_-2_to_-3": ["Si3–Si1 2.582 → 2.446", "Si1–N3 1.868 → 1.972", "Si1–N1 1.822 → 1.922", "N2–Si1 1.914 → 2.010", "Si1–Si2 2.453 → 2.371", "Si3–Si2 3.037 → 2.957", "Si6–N2 1.731 → 1.693"], "shortest_distances_between_a_vacancy's_neighbours_Å": ["Si–Si 2.45 → 2.37 (3.05 in the perfect crystal)", "Si–Si 2.58 → 2.45 (3.05 in the perfect crystal)", "Si–Si 3.04 → 2.96 (2.91 in the perfect crystal)"], "columns": "atom | place at x = 0, in Å from the defect's middle | move to x = 1, in Å | moments at x = 0 and 1, in μB | Bader charges likewise", "nearest_atoms": ["C1 | -0.46 1.02 -0.71 | -0.07 0.00 -0.01 | 0.00 0.01 | -2.85 -2.85", "Si1 | 1.60 -1.55 0.65 | -0.03 0.15 0.02 | 0.00 0.33 | 2.22 1.88", "Si2 | -0.20 -0.75 -0.81 | 0.00 0.00 0.04 | 0.00 0.10 | 2.10 1.91", "Si3 | -0.23 -0.63 2.22 | 0.02 -0.04 -0.04 | 0.00 0.12 | 2.01 1.86", "Si4 | -0.55 2.02 0.73 | -0.01 -0.01 -0.01 | 0.00 0.01 | 3.11 3.11", "Si5 | -0.55 2.03 -2.16 | -0.02 0.00 0.00 | 0.00 0.00 | 3.10 3.10", "N1 | 1.74 -3.37 0.72 | 0.00 0.05 0.00 | 0.00 0.01 | -2.38 -2.36", "N2 | 2.75 -1.16 2.12 | 0.10 -0.07 0.08 | 0.00 0.05 | -2.35 -2.36", "N3 | 2.79 -1.17 -0.74 | 0.09 -0.07 -0.06 | 0.00 0.06 | -2.37 -2.37", "Si6 | 2.03 -1.70 3.60 | 0.02 -0.01 0.01 | 0.00 0.02 | 3.18 3.18"]}, "curves_in_HSE06": {"columns": "x | Q in u½Å | the cell's energy in eV above its own minimum, of C_N–v_N(-2) | of C_N–v_N(-3). Brackets mark a point that the curve leaves out, as one charge's electrons are changing their state there or before it, and a dash one that wasn't obtained.", "points": ["-1.90 | -2.72 | 2.598 | –", "-1.39 | -2.00 | 1.399 | –", "-0.91 | -1.31 | 0.601 | (1.821)", "-0.44 | -0.64 | 0.142 | (1.137)", "0.00 | 0.00 | 0.000 | 0.581", "0.25 | 0.36 | 0.045 | 0.334", "0.50 | 0.72 | 0.178 | 0.151", "0.75 | 1.08 | 0.396 | 0.038", "1.00 | 1.43 | 0.698 | 0.000", "1.48 | 2.12 | 1.494 | 0.142", "1.99 | 2.85 | 2.614 | 0.596", "2.52 | 3.61 | 4.045 | 1.389", "3.10 | 4.44 | 5.825 | 2.581"]}, "host_crystal": {"primitive_cell_Å": ["0.0000 0.0000 -2.9061", "3.8027 -6.5865 0.0000", "-7.6055 0.0000 0.0000"], "supercell_matrix": [[0, 2, 1], [0, 1, -1], [-4, -1, 0]], "nearest_image_Å": 13.2, "means_over_directions_in_r²SCAN": {"optical_permittivity": 4.02, "static_permittivity": 7.75, "mean_longitudinal_optical_phonon_meV": 130}, "masses_of_one_band_and_valley_in_HSE06": {"electron": {"density_of_states": 0.71, "harmonic_mean": 0.47}, "hole": {"density_of_states": 1.0, "harmonic_mean": 0.96}}}, "notes_on_the_results": {"notes_with_values_in_HSE06_unless_they_name_another_method": ["In the search for starts this pair at -2 and -3 lay above its separated parts at every Fermi level, so there it isn't bound, and would last only while they can't move."]}, "run_times": ["HSE06 relaxation and search for lower electronic states in our DFT code, 3 runs (167 atoms): 16 to 19 s each on one H100.", "HSE06 in our DFT code: both charges' relaxations, the points of both curves, and the searches for lower electronic states (167 atoms): 117 s on one H100.", "HSE06 relaxation of the perfect supercell, and band edges in the primitive cell, in our DFT code (168 atoms): 27 s on one H200.", "HSE06 electron–phonon couplings with the band edges in our DFT code (167 atoms): 105 s on one H100.", "DD-r²SCAN in our DFT code: both charges' relaxations, the points of both curves, and the searches for lower electronic states (167 atoms): 147 s on one H100.", "DD-r²SCAN relaxation of the perfect supercell, and band edges in the primitive cell, in our DFT code (168 atoms): 17 s on one H200.", "HISS in our DFT code: both charges' relaxations, the points of both curves, and the searches for lower electronic states (167 atoms): 159 s on one H100.", "HISS relaxation of the perfect supercell, and band edges in the primitive cell, in our DFT code (168 atoms): 37 s on one H200.", "r²SCAN in our DFT code: both charges' relaxations, the points of both curves, and the searches for lower electronic states (167 atoms): 524 s on 32 vCPUs (AMD EPYC 9755).", "r²SCAN relaxation of the perfect supercell, and band edges in the primitive cell, in our DFT code (168 atoms): 12 s on 32 vCPUs (AMD EPYC)."]}